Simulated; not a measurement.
{"material": "amorphous BaO on GaN", "family": "amorphous insulators on GaN and silicon carbide", "design": {"channel": "GaN", "host": "Ba", "guest": null, "share": 0.5, "nitrogen": 0}, "what": "one periodic stack of amorphous BaO and GaN(0001), with two interfaces", "formula": "Ba47Ga120H18N120O56", "method": "Quenched from the melt with the learned potential PET-MAD, and partly relaxed in r²SCAN with the channel's inner planes held. The barriers use this stack's line-up, HSE06 edges for the channel, and dielectric-dependent PBE0 edges for the vibrating glass. The channel is two mirrored halves, whose backs are capped with hydrogen and face each other across a gap.", "check_against_measurements": {"summary": "Barriers for holes were compared with 18 photoemission values from three groups, mostly of simple oxides on GaN. A change of insulator within one group's values was 0.63 eV off, against 1.03 eV for predicting no change, but among the metal oxides alone it was hardly better than predicting no change. Barriers for electrons failed the same check (1.6 eV off, no better than no change), and oxynitrides, the interface's own dipole and the other properties are unchecked.", "properties": {"barrier for holes": {"bar": "missed, with an error in a change of 0.63 eV, where 0.5 was allowed and predicting no change gives 1.03", "least_change_taken_as_resolved": "0.65 eV"}}, "failed": {"barrier for electrons": "an error in a change of 1.63 eV, against a bar of 0.50 and 1.60 for predicting no change"}}, "known_limit": "Against 12 measured cases on GaN and SiC, ten of this method's conduction edges were within about 0.8 eV, as often high as low. MgO's was about 3 eV too low, and that of an oxide of Al and Ti 1.5 eV too high. So a change in the barrier for electrons between insulators was no better than predicting none.", "caveats": ["By our own rule, a cell is partly crystallised if its cations' strongest Bragg peak is over half a perfect crystal's. Glassy ones have 0.15 to 0.4 of it, and some lie between.", "The hybrid's gaps of these glasses can miss those of real films by about 2 eV either way. Silica's is 9.9 eV against a measured 8.9 (Afanas'ev and Stesmans, 2000), and MgO's barriers on GaN are 2.3 eV for holes and 0.1 for electrons, against a measured 1.2 and 2.8 (Supardan and colleagues, 2019)."], "quench_ps": 13.8, "partly_crystallised": false, "strongest_bragg_peak_of_the_cations": 0.341, "barriers_ev": {"electrons": 1.392, "holes": -0.85}, "r2scan_gap_at_one_k_point_ev": 0.556, "largest_force_left_ev_angstrom": 0.132, "structure_from_learned_potential": {"lattice_angstrom": [[9.567, 5.524, 0.0], [-9.567, 5.524, 0.0], [0.0, 0.0, 54.527]], "sites_fractional": [["Ga", 0.9804, 0.4882, 0.5137], ["Ga", 0.1582, 0.8209, 0.517], ["Ga", 0.0058, 0.0084, 0.519], ["Ga", 0.1652, 0.3401, 0.5159], ["Ga", 0.3337, 0.6666, 0.5179], ["Ga", 0.3373, 0.1643, 0.5085], ["Ga", 0.4955, 0.4861, 0.5176], ["Ga", 0.6663, 0.8277, 0.5171], ["Ga", 0.5099, 0.0054, 0.5166], ["Ga", 0.6905, 0.3401, 0.5141], ["Ga", 0.831, 0.6718, 0.5056], ["Ga", 0.836, 0.1671, 0.507], ["N", 0.1591, 0.6555, 0.5042], ["N", 0.3314, 0.9916, 0.5046], ["N", 0.1708, 0.1707, 0.5038], ["N", 0.3371, 0.5006, 0.5041], ["N", 0.5029, 0.835, 0.5044], ["N", 0.5112, 0.3285, 0.5034], ["N", 0.6571, 0.659, 0.5029], ["N", 0.8365, 0.9983, 0.504], ["N", 0.6698, 0.1683, 0.5012], ["N", 0.8334, 0.509, 0.4989], ["N", 0.001, 0.8405, 0.5036], ["N", 0.9998, 0.3347, 0.5009], ["Ga", 0.1666, 0.6649, 0.468], ["Ga", 0.3334, 0.9966, 0.4671], ["Ga", 0.1651, 0.1675, 0.4671], ["Ga", 0.3341, 0.501, 0.4681], ["Ga", 0.4998, 0.8329, 0.4682], ["Ga", 0.5033, 0.3355, 0.4667], ["Ga", 0.6619, 0.6654, 0.4664], ["Ga", 0.8334, 0.9969, 0.467], ["Ga", 0.6647, 0.1663, 0.4657], ["Ga", 0.8337, 0.4994, 0.4643], ["Ga", 0.0037, 0.8373, 0.4667], ["Ga", 0.0022, 0.3355, 0.4655], ["N", 0.0, 0.5, 0.4552], ["N", 0.1667, 0.8333, 0.4552], ["N", 0.0, 0.0, 0.4552], ["N", 0.1667, 0.3333, 0.4552], ["N", 0.3333, 0.6667, 0.4552], ["N", 0.3333, 0.1667, 0.4552], ["N", 0.5, 0.5, 0.4552], ["N", 0.6667, 0.8333, 0.4552], ["N", 0.5, 0.0, 0.4552], ["N", 0.6667, 0.3333, 0.4552], ["N", 0.8333, 0.6667, 0.4552], ["N", 0.8333, 0.1667, 0.4552], ["Ga", 0.0, 0.5, 0.4193], ["Ga", 0.1667, 0.8333, 0.4193], ["Ga", 0.0, 0.0, 0.4193], ["Ga", 0.1667, 0.3333, 0.4193], ["Ga", 0.3333, 0.6667, 0.4193], ["Ga", 0.3333, 0.1667, 0.4193], ["Ga", 0.5, 0.5, 0.4193], ["Ga", 0.6667, 0.8333, 0.4193], ["Ga", 0.5, 0.0, 0.4193], ["Ga", 0.6667, 0.3333, 0.4193], ["Ga", 0.8333, 0.6667, 0.4193], ["Ga", 0.8333, 0.1667, 0.4193], ["N", 0.1667, 0.6667, 0.4076], ["N", 0.3333, 1.0, 0.4076], ["N", 0.1667, 0.1667, 0.4076], ["N", 0.3333, 0.5, 0.4076], ["N", 0.5, 0.8333, 0.4076], ["N", 0.5, 0.3333, 0.4076], ["N", 0.6667, 0.6667, 0.4076], ["N", 0.8333, 1.0, 0.4076], ["N", 0.6667, 0.1667, 0.4076], ["N", 0.8333, 0.5, 0.4076], ["N", 0.0, 0.8333, 0.4076], ["N", 1.0, 0.3333, 0.4076], ["Ga", 0.1667, 0.6667, 0.3717], ["Ga", 0.3333, 1.0, 0.3717], ["Ga", 0.1667, 0.1667, 0.3717], ["Ga", 0.3333, 0.5, 0.3717], ["Ga", 0.5, 0.8333, 0.3717], ["Ga", 0.5, 0.3333, 0.3717], ["Ga", 0.6667, 0.6667, 0.3717], ["Ga", 0.8333, 1.0, 0.3717], ["Ga", 0.6667, 0.1667, 0.3717], ["Ga", 0.8333, 0.5, 0.3717], ["Ga", 0.0, 0.8333, 0.3717], ["Ga", 1.0, 0.3333, 0.3717], ["N", 0.0, 0.5, 0.3599], ["N", 0.1667, 0.8333, 0.3599], ["N", 0.0, 0.0, 0.3599], ["N", 0.1667, 0.3333, 0.3599], ["N", 0.3333, 0.6667, 0.3599], ["N", 0.3333, 0.1667, 0.3599], ["N", 0.5, 0.5, 0.3599], ["N", 0.6667, 0.8333, 0.3599], ["N", 0.5, 0.0, 0.3599], ["N", 0.6667, 0.3333, 0.3599], ["N", 0.8333, 0.6667, 0.3599], ["N", 0.8333, 0.1667, 0.3599], ["Ga", 0.0, 0.5, 0.324], ["Ga", 0.1667, 0.8333, 0.324], ["Ga", 0.0, 0.0, 0.324], ["Ga", 0.1667, 0.3333, 0.324], ["Ga", 0.3333, 0.6667, 0.324], ["Ga", 0.3333, 0.1667, 0.324], ["Ga", 0.5, 0.5, 0.324], ["Ga", 0.6667, 0.8333, 0.324], ["Ga", 0.5, 0.0, 0.324], ["Ga", 0.6667, 0.3333, 0.324], ["Ga", 0.8333, 0.6667, 0.324], ["Ga", 0.8333, 0.1667, 0.324], ["N", 0.1667, 0.6667, 0.3123], ["N", 0.3333, 1.0, 0.3123], ["N", 0.1667, 0.1667, 0.3123], ["N", 0.3333, 0.5, 0.3123], ["N", 0.5, 0.8333, 0.3123], ["N", 0.5, 0.3333, 0.3123], ["N", 0.6667, 0.6667, 0.3123], ["N", 0.8333, 1.0, 0.3123], ["N", 0.6667, 0.1667, 0.3123], ["N", 0.8333, 0.5, 0.3123], ["N", 0.0, 0.8333, 0.3123], ["N", 1.0, 0.3333, 0.3123], ["H", 0.3333, 1.0, 0.2936], ["H", 0.1667, 0.1667, 0.2936], ["H", 0.3333, 0.5, 0.2936], ["H", 0.5, 0.8333, 0.2936], ["H", 0.6667, 0.6667, 0.2936], ["H", 0.6667, 0.1667, 0.2936], ["H", 0.8333, 0.5, 0.2936], ["H", 0.0, 0.8333, 0.2936], ["H", 1.0, 0.3333, 0.2936], ["Ga", 0.997, 0.5003, 0.998], ["Ga", 0.1755, 0.8388, 0.9974], ["Ga", 0.9923, 0.0096, 0.0001], ["Ga", 0.1611, 0.3292, 0.0069], ["Ga", 0.3274, 0.6662, 0.0087], ["Ga", 0.3332, 0.1722, 0.9973], ["Ga", 0.4957, 0.5061, 0.9975], ["Ga", 0.6589, 0.8244, 0.01], ["Ga", 0.5106, 0.0002, 0.9974], ["Ga", 0.6656, 0.3308, 0.9962], ["Ga", 0.8317, 0.6731, 0.9968], ["Ga", 0.8415, 0.156, 0.0002], ["N", 0.1607, 0.6668, 0.0124], ["N", 0.343, 0.0069, 0.0098], ["N", 0.165, 0.1652, 0.0126], ["N", 0.328, 0.4977, 0.0128], ["N", 0.4948, 0.8309, 0.0138], ["N", 0.4996, 0.339, 0.0097], ["N", 0.6635, 0.6601, 0.0127], ["N", 0.8239, 0.9895, 0.0153], ["N", 0.6758, 0.1673, 0.0102], ["N", 0.8316, 0.5036, 0.0095], ["N", 0.004, 0.842, 0.0089], ["N", 0.996, 0.3325, 0.0121], ["Ga", 0.1621, 0.6668, 0.0484], ["Ga", 0.3348, 0.0013, 0.0462], ["Ga", 0.1675, 0.1642, 0.0485], ["Ga", 0.3348, 0.4988, 0.0494], ["Ga", 0.4994, 0.836, 0.05], ["Ga", 0.5004, 0.3333, 0.046], ["Ga", 0.6671, 0.6621, 0.0486], ["Ga", 0.835, 0.0015, 0.0501], ["Ga", 0.6677, 0.1676, 0.0465], ["Ga", 0.8318, 0.4998, 0.046], ["Ga", 0.0004, 0.8339, 0.0461], ["Ga", 0.9975, 0.3339, 0.0483], ["N", 0.0, 0.5, 0.0594], ["N", 0.1667, 0.8333, 0.0594], ["N", 0.0, 0.0, 0.0594], ["N", 0.1667, 0.3333, 0.0594], ["N", 0.3333, 0.6667, 0.0594], ["N", 0.3333, 0.1667, 0.0594], ["N", 0.5, 0.5, 0.0594], ["N", 0.6667, 0.8333, 0.0594], ["N", 0.5, 0.0, 0.0594], ["N", 0.6667, 0.3333, 0.0594], ["N", 0.8333, 0.6667, 0.0594], ["N", 0.8333, 0.1667, 0.0594], ["Ga", 0.0, 0.5, 0.0953], ["Ga", 0.1667, 0.8333, 0.0953], ["Ga", 0.0, 0.0, 0.0953], ["Ga", 0.1667, 0.3333, 0.0953], ["Ga", 0.3333, 0.6667, 0.0953], ["Ga", 0.3333, 0.1667, 0.0953], ["Ga", 0.5, 0.5, 0.0953], ["Ga", 0.6667, 0.8333, 0.0953], ["Ga", 0.5, 0.0, 0.0953], ["Ga", 0.6667, 0.3333, 0.0953], ["Ga", 0.8333, 0.6667, 0.0953], ["Ga", 0.8333, 0.1667, 0.0953], ["N", 0.1667, 0.6667, 0.107], ["N", 0.3333, 1.0, 0.107], ["N", 0.1667, 0.1667, 0.107], ["N", 0.3333, 0.5, 0.107], ["N", 0.5, 0.8333, 0.107], ["N", 0.5, 0.3333, 0.107], ["N", 0.6667, 0.6667, 0.107], ["N", 0.8333, 1.0, 0.107], ["N", 0.6667, 0.1667, 0.107], ["N", 0.8333, 0.5, 0.107], ["N", 0.0, 0.8333, 0.107], ["N", 1.0, 0.3333, 0.107], ["Ga", 0.1667, 0.6667, 0.1429], ["Ga", 0.3333, 1.0, 0.1429], ["Ga", 0.1667, 0.1667, 0.1429], ["Ga", 0.3333, 0.5, 0.1429], ["Ga", 0.5, 0.8333, 0.1429], ["Ga", 0.5, 0.3333, 0.1429], ["Ga", 0.6667, 0.6667, 0.1429], ["Ga", 0.8333, 1.0, 0.1429], ["Ga", 0.6667, 0.1667, 0.1429], ["Ga", 0.8333, 0.5, 0.1429], ["Ga", 0.0, 0.8333, 0.1429], ["Ga", 1.0, 0.3333, 0.1429], ["N", 0.0, 0.5, 0.1546], ["N", 0.1667, 0.8333, 0.1546], ["N", 0.0, 0.0, 0.1546], ["N", 0.1667, 0.3333, 0.1546], ["N", 0.3333, 0.6667, 0.1546], ["N", 0.3333, 0.1667, 0.1546], ["N", 0.5, 0.5, 0.1546], ["N", 0.6667, 0.8333, 0.1546], ["N", 0.5, 0.0, 0.1546], ["N", 0.6667, 0.3333, 0.1546], ["N", 0.8333, 0.6667, 0.1546], ["N", 0.8333, 0.1667, 0.1546], ["Ga", 0.0, 0.5, 0.1905], ["Ga", 0.1667, 0.8333, 0.1905], ["Ga", 0.0, 0.0, 0.1905], ["Ga", 0.1667, 0.3333, 0.1905], ["Ga", 0.3333, 0.6667, 0.1905], ["Ga", 0.3333, 0.1667, 0.1905], ["Ga", 0.5, 0.5, 0.1905], ["Ga", 0.6667, 0.8333, 0.1905], ["Ga", 0.5, 0.0, 0.1905], ["Ga", 0.6667, 0.3333, 0.1905], ["Ga", 0.8333, 0.6667, 0.1905], ["Ga", 0.8333, 0.1667, 0.1905], ["N", 0.1667, 0.6667, 0.2023], ["N", 0.3333, 1.0, 0.2023], ["N", 0.1667, 0.1667, 0.2023], ["N", 0.3333, 0.5, 0.2023], ["N", 0.5, 0.8333, 0.2023], ["N", 0.5, 0.3333, 0.2023], ["N", 0.6667, 0.6667, 0.2023], ["N", 0.8333, 1.0, 0.2023], ["N", 0.6667, 0.1667, 0.2023], ["N", 0.8333, 0.5, 0.2023], ["N", 0.0, 0.8333, 0.2023], ["N", 1.0, 0.3333, 0.2023], ["H", 0.3333, 1.0, 0.221], ["H", 0.1667, 0.1667, 0.221], ["H", 0.3333, 0.5, 0.221], ["H", 0.5, 0.8333, 0.221], ["H", 0.6667, 0.6667, 0.221], ["H", 0.6667, 0.1667, 0.221], ["H", 0.8333, 0.5, 0.221], ["H", 0.0, 0.8333, 0.221], ["H", 1.0, 0.3333, 0.221], ["Ba", 0.4273, 0.3584, 0.6423], ["O", 0.7259, 0.6001, 0.6019], ["O", 0.8194, 0.273, 0.602], ["O", 0.8353, 0.3947, 0.5394], ["Ba", 0.594, 0.4646, 0.9375], ["O", 0.6864, 0.2665, 0.7182], ["Ba", 0.317, 0.6765, 0.6343], ["Ba", 0.5563, 0.6561, 0.7646], ["O", 0.4738, 0.5627, 0.9672], ["O", 0.7017, 0.8145, 0.5491], ["O", 0.612, 0.5228, 0.8239], ["O", 0.5131, 0.5104, 0.8881], ["Ba", 0.4796, 0.9586, 0.816], ["O", 0.8423, 0.7878, 0.8603], ["Ba", 0.9352, 0.8214, 0.7387], ["O", 0.1658, 0.169, 0.6449], ["Ba", 0.3551, 0.5207, 0.7003], ["O", 0.4116, 0.3204, 0.6986], ["O", 0.8144, 0.4893, 0.9151], ["O", 0.5189, 0.8679, 0.7761], ["Ba", 0.2639, 0.5795, 0.9481], ["O", 0.55, 0.9662, 0.9667], ["O", 0.4964, 0.6129, 0.6572], ["Ba", 0.5421, 0.6532, 0.8506], ["Ba", 0.3823, 0.0369, 0.9421], ["O", 0.0795, 0.7021, 0.7774], ["Ba", 0.1563, 0.2363, 0.7452], ["O", 0.2497, 0.4549, 0.6031], ["O", 0.1229, 0.7883, 0.5493], ["Ba", 0.6257, 0.1016, 0.6338], ["O", 0.9413, 0.6246, 0.7151], ["Ba", 0.0091, 0.2444, 0.8226], ["O", 0.8764, 0.2926, 0.7861], ["Ba", 0.7211, 0.3045, 0.8164], ["O", 0.6495, 0.3068, 0.9633], ["O", 0.219, 0.8692, 0.831], ["Ba", 0.7573, 0.529, 0.8728], ["O", 0.4012, 0.1529, 0.5975], ["Ba", 0.4882, 0.236, 0.7502], ["O", 0.5876, 0.8827, 0.6036], ["Ba", 0.3099, 0.8218, 0.7495], ["O", 0.2462, 0.0179, 0.7424], ["Ba", 0.6972, 0.513, 0.6953], ["Ba", 0.2412, 0.2473, 0.5742], ["Ba", 0.9537, 0.4734, 0.7508], ["O", 0.9388, 0.7903, 0.656], ["O", 0.0235, 0.4927, 0.9656], ["Ba", 0.2443, 0.3839, 0.8803], ["Ba", 0.1397, 0.6211, 0.819], ["O", 0.1623, 0.9569, 0.9144], ["Ba", 0.6329, 0.3314, 0.5788], ["O", 0.8093, 0.0592, 0.6635], ["O", 0.38, 0.7759, 0.7093], ["Ba", 0.4652, 0.1334, 0.6896], ["O", 0.1231, 0.7082, 0.6073], ["O", 0.828, 0.043, 0.9189], ["O", 0.2091, 0.8203, 0.9655], ["O", 0.0207, 0.0218, 0.5522], ["Ba", 0.9069, 0.7701, 0.5683], ["Ba", 0.0093, 0.0217, 0.6785], ["Ba", 0.0007, 0.7161, 0.9364], ["Ba", 0.5026, 0.6366, 0.578], ["Ba", 0.3486, 0.8998, 0.5756], ["O", 0.6373, 0.3229, 0.6565], ["O", 0.453, 0.1528, 0.7965], ["Ba", 0.0911, 0.1384, 0.9336], ["O", 0.726, 0.0871, 0.8361], ["Ba", 0.0347, 0.2946, 0.6311], ["O", 0.2814, 0.4948, 0.8367], ["Ba", 0.7612, 0.0559, 0.5709], ["Ba", 0.116, 0.9362, 0.868], ["O", 0.9375, 0.1032, 0.9751], ["O", 0.3573, 0.9356, 0.654], ["Ba", 0.0885, 0.5144, 0.5731], ["O", 0.5565, 0.0614, 0.5483], ["Ba", 0.8965, 0.2917, 0.6952], ["O", 0.0786, 0.1456, 0.8631], ["O", 0.1094, 0.4154, 0.7242], ["Ba", 0.8865, 0.5525, 0.6318], ["Ba", 0.8569, 0.3068, 0.9353], ["O", 0.3392, 0.6843, 0.5509], ["O", 0.8114, 0.7044, 0.9645], ["Ba", 0.7133, 0.7803, 0.6351], ["Ba", 0.1921, 0.957, 0.6279], ["O", 0.3979, 0.3917, 0.766], ["Ba", 0.643, 0.8865, 0.7014], ["O", 0.9095, 0.513, 0.8375], ["Ba", 0.7084, 0.8799, 0.9501], ["O", 0.8949, 0.038, 0.7249], ["O", 0.1399, 0.3859, 0.9223], ["O", 0.4843, 0.433, 0.5496], ["O", 0.2972, 0.1751, 0.965], ["Ba", 0.8227, 0.0043, 0.8729], ["Ba", 0.1757, 0.9746, 0.7904], ["Ba", 0.1456, 0.7125, 0.6865], ["O", 0.6427, 0.6822, 0.7203], ["O", 0.0811, 0.1431, 0.7903], ["O", 0.1243, 0.3424, 0.5474], ["Ba", 0.3713, 0.3346, 0.8097], ["Ba", 0.7972, 0.0373, 0.7704], ["O", 0.0842, 0.4976, 0.6604], ["Ba", 0.8594, 0.706, 0.8148], ["O", 0.8085, 0.8024, 0.7772]]}, "structure_after_r2scan": {"lattice_angstrom": [[9.567, 5.524, 0.0], [-9.567, 5.524, 0.0], [0.0, 0.0, 54.527]], "sites_fractional": [["Ga", 0.9809, 0.4879, 0.514], ["Ga", 0.1581, 0.8213, 0.5167], ["Ga", 0.0075, 0.0101, 0.5191], ["Ga", 0.1663, 0.3418, 0.5167], ["Ga", 0.3351, 0.6692, 0.5179], ["Ga", 0.3371, 0.1663, 0.5096], ["Ga", 0.4977, 0.4903, 0.518], ["Ga", 0.6682, 0.8327, 0.5178], ["Ga", 0.5091, 0.0069, 0.5167], ["Ga", 0.6889, 0.3387, 0.5146], ["Ga", 0.8324, 0.6733, 0.5069], ["Ga", 0.8371, 0.1702, 0.5086], ["N", 0.1596, 0.6559, 0.5039], ["N", 0.3312, 0.9937, 0.5044], ["N", 0.1719, 0.1735, 0.5037], ["N", 0.3382, 0.5024, 0.5042], ["N", 0.5041, 0.8376, 0.5042], ["N", 0.511, 0.3304, 0.5036], ["N", 0.6597, 0.6632, 0.5033], ["N", 0.8381, 0.0016, 0.504], ["N", 0.6701, 0.1684, 0.5011], ["N", 0.8333, 0.5097, 0.4994], ["N", 0.0017, 0.8417, 0.5032], ["N", 0.0012, 0.3357, 0.5011], ["Ga", 0.1665, 0.6646, 0.4682], ["Ga", 0.3333, 0.9973, 0.4675], ["Ga", 0.1656, 0.1681, 0.4675], ["Ga", 0.334, 0.5011, 0.4685], ["Ga", 0.5003, 0.8335, 0.4685], ["Ga", 0.5032, 0.3353, 0.4673], ["Ga", 0.6624, 0.6658, 0.4671], ["Ga", 0.8338, 0.998, 0.4676], ["Ga", 0.6654, 0.1662, 0.4661], ["Ga", 0.8338, 0.5, 0.4649], ["Ga", 0.0031, 0.8371, 0.467], ["Ga", 0.0019, 0.335, 0.466], ["N", 0.0, 0.5, 0.4552], ["N", 0.1667, 0.8333, 0.4552], ["N", 0.0, 0.0, 0.4552], ["N", 0.1667, 0.3333, 0.4552], ["N", 0.3333, 0.6667, 0.4552], ["N", 0.3333, 0.1667, 0.4552], ["N", 0.5, 0.5, 0.4552], ["N", 0.6667, 0.8333, 0.4552], ["N", 0.5, 0.0, 0.4552], ["N", 0.6667, 0.3333, 0.4552], ["N", 0.8333, 0.6667, 0.4552], ["N", 0.8333, 0.1667, 0.4552], ["Ga", 0.0, 0.5, 0.4193], ["Ga", 0.1667, 0.8333, 0.4193], ["Ga", 0.0, 0.0, 0.4193], ["Ga", 0.1667, 0.3333, 0.4193], ["Ga", 0.3333, 0.6667, 0.4193], ["Ga", 0.3333, 0.1667, 0.4193], ["Ga", 0.5, 0.5, 0.4193], ["Ga", 0.6667, 0.8333, 0.4193], ["Ga", 0.5, 0.0, 0.4193], ["Ga", 0.6667, 0.3333, 0.4193], ["Ga", 0.8333, 0.6667, 0.4193], ["Ga", 0.8333, 0.1667, 0.4193], ["N", 0.1667, 0.6667, 0.4076], ["N", 0.3333, 1.0, 0.4076], ["N", 0.1667, 0.1667, 0.4076], ["N", 0.3333, 0.5, 0.4076], ["N", 0.5, 0.8333, 0.4076], ["N", 0.5, 0.3333, 0.4076], ["N", 0.6667, 0.6667, 0.4076], ["N", 0.8333, 1.0, 0.4076], ["N", 0.6667, 0.1667, 0.4076], ["N", 0.8333, 0.5, 0.4076], ["N", 0.0, 0.8333, 0.4076], ["N", 1.0, 0.3333, 0.4076], ["Ga", 0.1667, 0.6667, 0.3717], ["Ga", 0.3333, 1.0, 0.3717], ["Ga", 0.1667, 0.1667, 0.3717], ["Ga", 0.3333, 0.5, 0.3717], ["Ga", 0.5, 0.8333, 0.3717], ["Ga", 0.5, 0.3333, 0.3717], ["Ga", 0.6667, 0.6667, 0.3717], ["Ga", 0.8333, 1.0, 0.3717], ["Ga", 0.6667, 0.1667, 0.3717], ["Ga", 0.8333, 0.5, 0.3717], ["Ga", 0.0, 0.8333, 0.3717], ["Ga", 1.0, 0.3333, 0.3717], ["N", 0.0, 0.5, 0.3599], ["N", 0.1667, 0.8333, 0.3599], ["N", 0.0, 0.0, 0.3599], ["N", 0.1667, 0.3333, 0.3599], ["N", 0.3333, 0.6667, 0.3599], ["N", 0.3333, 0.1667, 0.3599], ["N", 0.5, 0.5, 0.3599], ["N", 0.6667, 0.8333, 0.3599], ["N", 0.5, 0.0, 0.3599], ["N", 0.6667, 0.3333, 0.3599], ["N", 0.8333, 0.6667, 0.3599], ["N", 0.8333, 0.1667, 0.3599], ["Ga", 0.0, 0.5, 0.324], ["Ga", 0.1667, 0.8333, 0.324], ["Ga", 0.0, 0.0, 0.324], ["Ga", 0.1667, 0.3333, 0.324], ["Ga", 0.3333, 0.6667, 0.324], ["Ga", 0.3333, 0.1667, 0.324], ["Ga", 0.5, 0.5, 0.324], ["Ga", 0.6667, 0.8333, 0.324], ["Ga", 0.5, 0.0, 0.324], ["Ga", 0.6667, 0.3333, 0.324], ["Ga", 0.8333, 0.6667, 0.324], ["Ga", 0.8333, 0.1667, 0.324], ["N", 0.1667, 0.6667, 0.3123], ["N", 0.3333, 1.0, 0.3123], ["N", 0.1667, 0.1667, 0.3123], ["N", 0.3333, 0.5, 0.3123], ["N", 0.5, 0.8333, 0.3123], ["N", 0.5, 0.3333, 0.3123], ["N", 0.6667, 0.6667, 0.3123], ["N", 0.8333, 1.0, 0.3123], ["N", 0.6667, 0.1667, 0.3123], ["N", 0.8333, 0.5, 0.3123], ["N", 0.0, 0.8333, 0.3123], ["N", 1.0, 0.3333, 0.3123], ["H", 0.3333, 1.0, 0.2936], ["H", 0.1667, 0.1667, 0.2936], ["H", 0.3333, 0.5, 0.2936], ["H", 0.5, 0.8333, 0.2936], ["H", 0.6667, 0.6667, 0.2936], ["H", 0.6667, 0.1667, 0.2936], ["H", 0.8333, 0.5, 0.2936], ["H", 0.0, 0.8333, 0.2936], ["H", 1.0, 0.3333, 0.2936], ["Ga", 0.999, 0.5008, 0.9978], ["Ga", 0.178, 0.8394, 0.9973], ["Ga", 0.9942, 0.0105, 0.9997], ["Ga", 0.16, 0.3279, 0.0055], ["Ga", 0.3277, 0.6661, 0.0071], ["Ga", 0.3326, 0.1711, 0.9975], ["Ga", 0.4964, 0.5049, 0.9972], ["Ga", 0.6587, 0.8238, 0.0081], ["Ga", 0.5114, 0.0009, 0.9974], ["Ga", 0.6658, 0.3313, 0.9956], ["Ga", 0.8337, 0.6749, 0.9966], ["Ga", 0.8421, 0.1568, 0.9999], ["N", 0.162, 0.6673, 0.0125], ["N", 0.3445, 0.0072, 0.0101], ["N", 0.1654, 0.1655, 0.0128], ["N", 0.3275, 0.4971, 0.0124], ["N", 0.4951, 0.8304, 0.0135], ["N", 0.5002, 0.3386, 0.0098], ["N", 0.6644, 0.6606, 0.0124], ["N", 0.8238, 0.9888, 0.0148], ["N", 0.6766, 0.1686, 0.0102], ["N", 0.8329, 0.5045, 0.0093], ["N", 0.0063, 0.843, 0.0091], ["N", 0.9961, 0.3324, 0.0122], ["Ga", 0.1628, 0.6668, 0.0481], ["Ga", 0.3351, 0.0014, 0.0461], ["Ga", 0.1674, 0.1648, 0.0483], ["Ga", 0.3342, 0.4987, 0.0487], ["Ga", 0.4994, 0.8356, 0.0494], ["Ga", 0.5005, 0.3335, 0.0458], ["Ga", 0.6672, 0.6629, 0.0481], ["Ga", 0.8343, 0.0008, 0.0495], ["Ga", 0.668, 0.1679, 0.0462], ["Ga", 0.832, 0.5, 0.0456], ["Ga", 0.0009, 0.8343, 0.0459], ["Ga", 0.9979, 0.3339, 0.048], ["N", 0.0, 0.5, 0.0594], ["N", 0.1667, 0.8333, 0.0594], ["N", 0.0, 0.0, 0.0594], ["N", 0.1667, 0.3333, 0.0594], ["N", 0.3333, 0.6667, 0.0594], ["N", 0.3333, 0.1667, 0.0594], ["N", 0.5, 0.5, 0.0594], ["N", 0.6667, 0.8333, 0.0594], ["N", 0.5, 0.0, 0.0594], ["N", 0.6667, 0.3333, 0.0594], ["N", 0.8333, 0.6667, 0.0594], ["N", 0.8333, 0.1667, 0.0594], ["Ga", 0.0, 0.5, 0.0953], ["Ga", 0.1667, 0.8333, 0.0953], ["Ga", 0.0, 0.0, 0.0953], ["Ga", 0.1667, 0.3333, 0.0953], ["Ga", 0.3333, 0.6667, 0.0953], ["Ga", 0.3333, 0.1667, 0.0953], ["Ga", 0.5, 0.5, 0.0953], ["Ga", 0.6667, 0.8333, 0.0953], ["Ga", 0.5, 0.0, 0.0953], ["Ga", 0.6667, 0.3333, 0.0953], ["Ga", 0.8333, 0.6667, 0.0953], ["Ga", 0.8333, 0.1667, 0.0953], ["N", 0.1667, 0.6667, 0.107], ["N", 0.3333, 1.0, 0.107], ["N", 0.1667, 0.1667, 0.107], ["N", 0.3333, 0.5, 0.107], ["N", 0.5, 0.8333, 0.107], ["N", 0.5, 0.3333, 0.107], ["N", 0.6667, 0.6667, 0.107], ["N", 0.8333, 1.0, 0.107], ["N", 0.6667, 0.1667, 0.107], ["N", 0.8333, 0.5, 0.107], ["N", 0.0, 0.8333, 0.107], ["N", 1.0, 0.3333, 0.107], ["Ga", 0.1667, 0.6667, 0.1429], ["Ga", 0.3333, 1.0, 0.1429], ["Ga", 0.1667, 0.1667, 0.1429], ["Ga", 0.3333, 0.5, 0.1429], ["Ga", 0.5, 0.8333, 0.1429], ["Ga", 0.5, 0.3333, 0.1429], ["Ga", 0.6667, 0.6667, 0.1429], ["Ga", 0.8333, 1.0, 0.1429], ["Ga", 0.6667, 0.1667, 0.1429], ["Ga", 0.8333, 0.5, 0.1429], ["Ga", 0.0, 0.8333, 0.1429], ["Ga", 1.0, 0.3333, 0.1429], ["N", 0.0, 0.5, 0.1546], ["N", 0.1667, 0.8333, 0.1546], ["N", 0.0, 0.0, 0.1546], ["N", 0.1667, 0.3333, 0.1546], ["N", 0.3333, 0.6667, 0.1546], ["N", 0.3333, 0.1667, 0.1546], ["N", 0.5, 0.5, 0.1546], ["N", 0.6667, 0.8333, 0.1546], ["N", 0.5, 0.0, 0.1546], ["N", 0.6667, 0.3333, 0.1546], ["N", 0.8333, 0.6667, 0.1546], ["N", 0.8333, 0.1667, 0.1546], ["Ga", 0.0, 0.5, 0.1905], ["Ga", 0.1667, 0.8333, 0.1905], ["Ga", 0.0, 0.0, 0.1905], ["Ga", 0.1667, 0.3333, 0.1905], ["Ga", 0.3333, 0.6667, 0.1905], ["Ga", 0.3333, 0.1667, 0.1905], ["Ga", 0.5, 0.5, 0.1905], ["Ga", 0.6667, 0.8333, 0.1905], ["Ga", 0.5, 0.0, 0.1905], ["Ga", 0.6667, 0.3333, 0.1905], ["Ga", 0.8333, 0.6667, 0.1905], ["Ga", 0.8333, 0.1667, 0.1905], ["N", 0.1667, 0.6667, 0.2023], ["N", 0.3333, 1.0, 0.2023], ["N", 0.1667, 0.1667, 0.2023], ["N", 0.3333, 0.5, 0.2023], ["N", 0.5, 0.8333, 0.2023], ["N", 0.5, 0.3333, 0.2023], ["N", 0.6667, 0.6667, 0.2023], ["N", 0.8333, 1.0, 0.2023], ["N", 0.6667, 0.1667, 0.2023], ["N", 0.8333, 0.5, 0.2023], ["N", 0.0, 0.8333, 0.2023], ["N", 1.0, 0.3333, 0.2023], ["H", 0.3333, 1.0, 0.221], ["H", 0.1667, 0.1667, 0.221], ["H", 0.3333, 0.5, 0.221], ["H", 0.5, 0.8333, 0.221], ["H", 0.6667, 0.6667, 0.221], ["H", 0.6667, 0.1667, 0.221], ["H", 0.8333, 0.5, 0.221], ["H", 0.0, 0.8333, 0.221], ["H", 1.0, 0.3333, 0.221], ["Ba", 0.4121, 0.3703, 0.6438], ["O", 0.7244, 0.633, 0.6036], ["O", 0.8063, 0.2822, 0.6026], ["O", 0.8339, 0.3865, 0.5391], ["Ba", 0.6069, 0.4803, 0.9352], ["O", 0.6517, 0.2138, 0.7127], ["Ba", 0.3294, 0.7071, 0.6352], ["Ba", 0.5606, 0.6562, 0.7624], ["O", 0.4763, 0.564, 0.9672], ["O", 0.7025, 0.8286, 0.5499], ["O", 0.6338, 0.5209, 0.8263], ["O", 0.5304, 0.5272, 0.8905], ["Ba", 0.5029, 0.9605, 0.8148], ["O", 0.8629, 0.7996, 0.8579], ["Ba", 0.9018, 0.8057, 0.7307], ["O", 0.1378, 0.176, 0.6323], ["Ba", 0.343, 0.5517, 0.697], ["O", 0.3465, 0.2972, 0.6911], ["O", 0.8288, 0.5009, 0.9156], ["O", 0.544, 0.8871, 0.7724], ["Ba", 0.2719, 0.5837, 0.9465], ["O", 0.5563, 0.9703, 0.967], ["O", 0.491, 0.6314, 0.6551], ["Ba", 0.5661, 0.6625, 0.8504], ["Ba", 0.391, 0.0453, 0.9419], ["O", 0.1029, 0.7122, 0.7806], ["Ba", 0.2055, 0.2482, 0.7407], ["O", 0.2451, 0.4888, 0.6033], ["O", 0.1191, 0.7815, 0.5485], ["Ba", 0.6225, 0.1321, 0.6384], ["O", 0.9057, 0.5742, 0.7147], ["Ba", 0.0249, 0.2512, 0.8199], ["O", 0.8567, 0.2877, 0.7849], ["Ba", 0.7329, 0.3085, 0.8206], ["O", 0.6487, 0.3079, 0.963], ["O", 0.2459, 0.8829, 0.8318], ["Ba", 0.7832, 0.5478, 0.8717], ["O", 0.394, 0.1584, 0.5949], ["Ba", 0.5502, 0.2291, 0.7564], ["O", 0.573, 0.8924, 0.6051], ["Ba", 0.3218, 0.8147, 0.7487], ["O", 0.3019, 0.0345, 0.7429], ["Ba", 0.6505, 0.4658, 0.6976], ["Ba", 0.2246, 0.2509, 0.5792], ["Ba", 0.9785, 0.4919, 0.755], ["O", 0.9628, 0.8229, 0.6598], ["O", 0.0333, 0.4943, 0.9659], ["Ba", 0.2599, 0.3937, 0.8787], ["Ba", 0.1661, 0.6378, 0.8218], ["O", 0.1735, 0.9653, 0.9147], ["Ba", 0.6262, 0.3386, 0.5793], ["O", 0.8087, 0.0817, 0.664], ["O", 0.3672, 0.8032, 0.7048], ["Ba", 0.4049, 0.0852, 0.6954], ["O", 0.0916, 0.7284, 0.6042], ["O", 0.8363, 0.0529, 0.9189], ["O", 0.2192, 0.8234, 0.9659], ["O", 0.0336, 0.0282, 0.5518], ["Ba", 0.9235, 0.7857, 0.5721], ["Ba", 0.0295, 0.0706, 0.6754], ["Ba", 0.0113, 0.7261, 0.9363], ["Ba", 0.5058, 0.6463, 0.5793], ["Ba", 0.348, 0.9105, 0.5763], ["O", 0.643, 0.3701, 0.6542], ["O", 0.4724, 0.1571, 0.8006], ["Ba", 0.0986, 0.143, 0.9325], ["O", 0.747, 0.0895, 0.8366], ["Ba", 0.0262, 0.3253, 0.6306], ["O", 0.308, 0.5049, 0.8359], ["Ba", 0.7511, 0.0643, 0.574], ["Ba", 0.1361, 0.9494, 0.8663], ["O", 0.9461, 0.1109, 0.9752], ["O", 0.3601, 0.9581, 0.6529], ["Ba", 0.0933, 0.5334, 0.5727], ["O", 0.5513, 0.0695, 0.5481], ["Ba", 0.9073, 0.3124, 0.6993], ["O", 0.0983, 0.1593, 0.8609], ["O", 0.1366, 0.4373, 0.7293], ["Ba", 0.8662, 0.5735, 0.6326], ["Ba", 0.8665, 0.3134, 0.934], ["O", 0.3426, 0.6935, 0.5505], ["O", 0.8199, 0.7152, 0.9647], ["Ba", 0.7161, 0.8085, 0.6374], ["Ba", 0.1852, 0.9685, 0.6272], ["O", 0.4457, 0.3875, 0.7636], ["Ba", 0.6505, 0.9279, 0.7023], ["O", 0.9316, 0.5267, 0.8382], ["Ba", 0.7153, 0.8883, 0.949], ["O", 0.9115, 0.0518, 0.7218], ["O", 0.1459, 0.3905, 0.9213], ["O", 0.4925, 0.4448, 0.55], ["O", 0.2913, 0.1693, 0.9656], ["Ba", 0.8429, 0.015, 0.8716], ["Ba", 0.1981, 0.9831, 0.7889], ["Ba", 0.112, 0.7151, 0.6858], ["O", 0.6392, 0.6962, 0.7185], ["O", 0.1018, 0.1541, 0.7876], ["O", 0.1238, 0.3489, 0.548], ["Ba", 0.3941, 0.343, 0.8084], ["Ba", 0.8274, 0.0487, 0.7679], ["O", 0.1052, 0.512, 0.665], ["Ba", 0.8748, 0.7075, 0.8117], ["O", 0.8149, 0.7948, 0.7728]]}, "definitions": "The barrier for holes is the channel's valence edge less the insulator's, and that for electrons is the insulator's conduction edge less the channel's. By our own rule, the glass's valence edge passes over one filled level for every 20 anions, which in oxides usually puts it 0.2 to 0.7 eV under the highest, and with nitrogen can put it further. Its conduction edge passes over up to as many empty levels that are spread over fewer than ten atoms.", "run_times": ["r²SCAN and HSE06 on the channel's crystal (4 atoms): 11 s on 16 vCPUs (Intel Xeon).", "melt, quench and vibrations of the glass with PET-MAD, 6 runs (88 atoms): 935 to 1,506 s each on 4 vCPUs (AMD EPYC).", "r²SCAN relaxation of the glass in the DFT code, 6 runs (88 atoms): 201 to 2,735 s each on 16 vCPUs (AMD EPYC, Intel Xeon).", "levels of the glass in the DFT code, once with HSE06 and twice with dielectric-dependent PBE0, 6 runs (88 atoms): 299 to 526 s each on 16 vCPUs (AMD EPYC, Intel Xeon).", "melt and quench of the insulator on the channel with PET-MAD, 10 runs (271 atoms): 579 to 2,046 s each on 16 vCPUs (AMD EPYC, Intel Xeon).", "r²SCAN relaxation of the stack in the DFT code, 10 runs (361 atoms): 545 to 1,443 s each on 16 vCPUs (AMD EPYC, Intel Xeon)."]}